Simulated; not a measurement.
{"formula": "CaAu2SiTe4", "space_group": "I222", "property": "dielectric response", "method": {"name": "r²SCAN perturbation theory for the field, and r²SCAN+rVV10 finite displacements for the vibrations, at 0 K", "program": "dft", "known_error": "In our tests against measurements, in r²SCAN, electronic permittivities over 5, in transition metals' compounds, were typically 16% too high (12 crystals)."}, "notes": ["In our tests on crystals that have gaps under 1.5 eV and no Pb or Bi, the electronic permittivity was up to 40% off.", "The indices and the reflectance, at normal incidence, hold well below the gap and above the vibrations, and the polarisability is by Clausius and Mossotti's relation. A single permittivity is a mean over directions, and the single index and the reflectance follow from the mean electronic permittivity. The principal indices are listed lowest first, and the birefringence is their spread.", "Tensors have x along a and y in the plane of a and b, and a Born tensor is that of the atom at its site's listed position, with a row for each direction of the field.", "The listed frequencies are harmonic, at Γ and transverse, with each degenerate set given once. Stability away from Γ wasn't calculated.", "The values leave out spin–orbit coupling.", "The remaining notes are on the crystal's structure and ground state.", "Without spin–orbit coupling, a narrow gap in r²SCAN+rVV10 of a compound of Sb, Te, Hg or Tl can be too wide as well as too narrow."], "caution": "Some of these results are doubtful; see the notes after them.", "structure": {"cell": {"a": 7.111, "b": 7.618, "c": 9.038}, "sites": [["Ca", "2a", 0, 0, 0], ["Au", "4h", 0.5, 0.3025, 0], ["Si", "2d", 0, 0.5, 0], ["Te", "8k", 0.2022, 0.31, 0.1677]], "relaxed_in": "r²SCAN+rVV10", "starting_structure": "a calculated one from the Alexandria database"}, "values": {"static_permittivity": null, "electronic_permittivity": 8.7, "ionic_permittivity": null, "refractive_index": 2.95, "principal_refractive_indices": [2.655, 2.939, 3.225], "birefringence": 0.57, "reflectance_below_the_gap": 0.244, "electronic_polarisability_Å3_per_formula_unit": 42.1, "static_permittivity_tensor": null, "electronic_permittivity_tensor": [[10.4, 0, 0], [0, 7.05, 0], [0, 0, 8.64]], "born_charges_e": [{"site": "Ca", "mean": 2.65, "tensor": [[2.12, 0, 0], [0, 3.28, 0], [0, 0, 2.54]]}, {"site": "Au", "mean": 0.41, "tensor": [[0.8, 0, -0.26], [0, -0.08, 0], [-0.4, 0, 0.51]]}, {"site": "Si", "mean": 2.1, "tensor": [[2.95, 0, 0], [0, 1.97, 0], [0, 0, 1.38]]}, {"site": "Te", "mean": -1.39, "tensor": [[-1.67, 0.25, -0.58], [-0.26, -1.27, -0.17], [-0.09, -0.02, -1.23]]}], "infrared_active_frequencies_cm-1": [17, 17, 38, 46, 47, 66, 95, 97, 122, 128, 144, 183, 186, 191, 329, 342, 353], "permittivity_that_each_adds": null, "other_optical_frequencies_cm-1": [58, 96, 141, 146], "highest_polar_longitudinal_frequency_cm-1": 357}, "ground_state": {"method": "r²SCAN+rVV10", "program": "dft", "energy_above_hull_meV_per_atom": 96, "magnetic_order": "none"}, "notes_on_the_results": {"notes": ["Light that passes straight through the layers has indices of 2.655 and 3.225, which differ by 0.570. The least direct gap is only 0.73 eV in r²SCAN+rVV10, whose gaps are usually too narrow, so the electronic permittivity and the figures that grow with it may be too large. In our tests r²SCAN's ε∞ was 7% above measurement in GaAs, but 29% in Cu₂O, whose band edge has d states.", "The static permittivity is too unsure to count as a result. A polar vibration, at 17 cm⁻¹, is too near zero to tell whether the crystal would distort, since for such a vibration a real frequency under 20 cm⁻¹ can't be told from an imaginary one. As calculated, the static permittivity would be 26.0 along a, 9.18 along b and 33.7 along c, with a mean of 22.9. The polar vibrations' mean frequency, weighted by what each adds and taken over inverse squares, is only roughly 18 cm⁻¹.", "The lowest optical vibration's kinetic energy is 54% Te, 33% Ca and 12% Au, and the highest one's 88% Si and 12% Te.", "In this method a strain lowers the structure's energy, so it is mechanically unstable, and these values are for it undistorted."]}, "run_times": {"this_property": ["r²SCAN+rVV10 finite-difference Γ-point phonons with their ground state, 2 runs (8 atoms): 3.0 min (144 k-points) and 6.5 min (9×9×9 k-mesh) on 16 vCPUs (Intel Xeon).", "r²SCAN DFPT permittivity and Born charges with their ground state (8 atoms, 144 k-points, further k-points of its own for the field's response): 73 s on 16 vCPUs (Intel Xeon).", "Together these used 2.9 vCPU-hours."]}}